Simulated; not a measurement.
{"formula": "Ti4CuAl3", "space_group": "Pmma", "property": "altermagnetism and spin splitting", "method": {"name": "r²SCAN", "program": "dft", "known_error": "Its classing of a given order agreed with a second analysis for all 137 antiferromagnets in our tests, so it is as sure as the calculated order and structure."}, "notes": ["In the calculated order, spins are parallel out to 2.77 Å, and opposed in all of the Ti1–Ti1 pairs at 2.82 Å and in all of the Ti2–Ti2 pairs at 2.87 Å. An element's sites are numbered as they come in the structure. The real crystal's pattern can be another.", "The remaining notes are on the crystal's structure and ground state.", "r²SCAN can give a metal moments that are too large, or that the real one lacks, and can choose the wrong order."], "structure": {"cell": {"a": 9.175, "b": 5.567, "c": 4.918}, "sites": [["Ti", "4g", 0, 0.2464, 0], ["Ti", "4k", 0.25, 0.2425, 0.314], ["Cu", "2c", 0, 0, 0.5], ["Al", "2d", 0, 0.5, 0.5], ["Al", "2e", 0.25, 0, 0.8099], ["Al", "2f", 0.25, 0.5, 0.8169]], "relaxed_in": "r²SCAN", "starting_structure": "a calculated one from the Alexandria database"}, "values": {"is_altermagnet": false, "largest_spin_moment_within_a_sphere_μB": 0.74, "best_other_order_less_best_altermagnet_meV_per_magnetic_atom": -19}, "ground_state": {"method": "r²SCAN", "program": "dft", "energy_above_hull_meV_per_atom": 42, "magnetic_order": "antiferromagnetic"}, "notes_on_the_results": {"notes": ["It isn't an altermagnet, since a translation takes one spin's atoms to the other's, which makes the two spins' bands the same at every k-point. Of the orders that were searched, the best altermagnet lies 19 meV per Ti higher. That compares the best order of each sort on the structure and k-points of the search's rougher runs, and so leaves out what each gains by relaxing."]}}